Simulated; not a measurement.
{"material": "amorphous SiO₂/largely crystalline HfO₂ with an oxide layer of Hg, at 3.6×10¹⁴ cations/cm²", "family": "thinner and thicker dipole layers between amorphous silica and largely crystalline hafnia", "design": {"dopant": "Hg", "codopant": null, "share": 50, "cations": 4}, "added_cations_1e14_per_cm2": {"Hg": 3.63}, "method": "Learned potentials made this structure. NEP89 quenched the two films, and PET-MAD relaxed them, and then, with every mass set to 25 u, melted the middle of the stack at 5000 K, held it at 3200 K for 4.5 ps, cooled it to 1400 K in 9 ps and then to 100 K, and relaxed it. r²SCAN at 500 eV (PAW, Γ point, dipole correction) then relaxed it for up to 12 steps, towards 0.12 eV/Å. Atoms tagged 0 stayed where the potentials put them, and those tagged 2 moved as one body. The undoped stacks' and crystalline oxides' values were calculated beforehand in the DFT code, with the same PAW files. A threshold shift is the vacuum step of a blank, which is the same stack with a layer of HfO₂, less this stack's. The blank's layer has as many cations as this one. What HSE06 adds to the blank is taken from a blank with eight. No cell was tested for whether bonds still join the silica to the hafnia.", "check_against_measurements": "At this dose the method failed its check. With La, Al and Y, mean shifts from the blank were 0.165 V off, where predicting no shift gives 0.166, though the three came out in the measured order. From the stack with no layer, which wasn't the check's zero, they were 0.05 V off. The measured values were interpolated or scaled from other doses, and the other elements and quantities are unchecked at this one. No measured shift was compared for Hg.", "limits": "There is no silicon channel, gate metal or fixed charge, and the layer was put at the interface by hand. The potentials have no explicit long-range electrostatics. PET-MAD's energies favour large dipoles more than r²SCAN's do, so it probably exaggerates differences between layers. The slab's free faces can set its gap. The melt's height is fixed by an assumed volume for each oxide, which the added thickness mostly repeats.", "note": "This is one small glass. Its step scatters from glass to glass by 0.6 to 1.2 V, depending on the layer, so only the mean of many is a prediction. A state's shares are as the DFT code divides it among the atoms, and another division would give other shares.", "zero_of_the_shifts": "The blank only adds HfO₂ to HfO₂, which should shift nothing, yet its vacuum step lies 0.21 ± 0.05 V from that of the stack with no layer, for an unknown cause. So the zero of these shifts is unsure by about that much, and those from the blank were mostly more negative than the measured ones.", "threshold_shift_of_all_cells_V": {"mean": -0.625, "standard_error": 0.087, "cells": 96, "mean_from_the_stack_with_no_layer": -0.365}, "left_out_of_the_mean_because": "the gap was under 0.2 eV", "r2SCAN": {"vacuum_step_hafnia_less_silica_eV": 0.09, "slab_gap_eV": 0.096, "highest_filled_state_shares": {"Si": 0.0, "O": 0.95, "Hf": 0.05, "Hg": 0.0}, "lowest_empty_state_shares": {"Si": 0.02, "O": 0.49, "Hf": 0.02, "Hg": 0.47}, "threshold_shift_V": -1.411, "largest_force_left_eV_per_angstrom": 0.292, "dopants": {"Hg": {"effective_coordination_number": 3.15, "oxygen_bond_angstrom": 2.185, "share_of_its_oxygens_on_Si": 0.5, "share_of_its_oxygens_on_Hf": 0.93}}, "Si_O_Si_bridges": 38, "oxygens_on_one_Si": 20, "O_O_bonds": 0}, "structure_from_the_learned_potentials": {"cell_angstrom": [10.5, 10.5, 28.0], "elements": "Si Si O O O O Si Si O Si Si Si O O Si O O O O O Si Si Si O Si Si O O Si Si O Si O O O O O Si Si O O O O O O O O O O O Si O Si O O O Si O O O Si O O O O O O O O Si Si O O O O O Hf Hf Hf O O O Hf O O O O O Hf O Hf O Hf O O O O Hf O O Hf O Hf Hf Hf O O Hf Hf O Hf O O O O O Hf O O O O O Hf Hf Hf O Hf O Hf O O O O O O Hf O O O O O Hf O Hf O O Hg Hg Hg O O Hg", "tags": "11101110100010000010101010011111000100001110011001001010010111100110010111211111121212222121212112221222111211222212111221212112221111222222112111111111", "positions_angstrom": [[0.463, 0.801, 14.958], [8.307, 0.881, 9.377], [2.004, 5.804, 9.77], [2.651, 1.291, 7.355], [5.254, 8.467, 12.385], [6.509, 9.666, 19.058], [2.564, 0.215, 12.678], [8.625, 1.405, 6.246], [3.618, 4.234, 11.216], [2.862, 2.906, 7.286], [1.826, 6.92, 8.639], [10.411, 3.842, 6.196], [5.046, 4.425, 13.366], [6.499, 3.457, 7.519], [7.624, 4.631, 7.563], [4.256, 3.054, 6.364], [7.015, 5.874, 6.739], [8.949, 10.359, 5.823], [5.324, 0.943, 17.391], [7.37, 8.236, 5.698], [5.76, 0.424, 15.911], [3.783, 0.12, 7.393], [2.538, 4.302, 10.04], [3.461, 9.398, 6.362], [6.196, 7.416, 11.588], [7.291, 8.768, 8.904], [8.755, 1.414, 7.889], [5.451, 6.922, 14.766], [7.107, 6.767, 14.292], [7.815, 3.885, 10.432], [0.13, 2.283, 14.48], [8.897, 3.48, 17.5], [2.096, 7.242, 5.492], [6.136, 8.044, 8.014], [7.091, 1.838, 5.76], [5.776, 1.65, 14.864], [9.135, 4.276, 7.109], [0.604, 6.722, 5.98], [6.324, 7.329, 6.55], [3.176, 3.6, 8.744], [7.942, 8.072, 14.673], [7.298, 7.814, 17.247], [7.905, 2.278, 10.078], [7.843, 4.937, 9.127], [9.776, 2.42, 5.614], [7.134, 8.044, 10.375], [1.594, 8.435, 9.294], [1.421, 3.504, 6.779], [3.222, 7.095, 7.815], [9.005, 4.33, 11.382], [3.409, 7.758, 6.337], [8.639, 8.682, 7.945], [5.08, 4.705, 11.726], [4.869, 7.239, 5.828], [2.519, 9.602, 11.431], [10.0, 7.893, 5.715], [8.78, 8.806, 6.296], [1.472, 0.694, 9.774], [7.026, 10.352, 9.152], [6.321, 3.896, 11.113], [1.212, 1.854, 10.935], [8.077, 2.909, 13.464], [1.27, 3.377, 10.381], [5.224, 0.85, 7.168], [3.758, 9.966, 8.854], [10.407, 1.872, 11.842], [2.513, 1.647, 11.937], [0.204, 5.249, 5.359], [0.657, 6.54, 7.597], [2.364, 9.801, 9.808], [5.748, 2.313, 6.647], [9.342, 10.44, 10.177], [5.086, 9.519, 15.562], [1.473, 2.414, 18.9], [8.008, 2.548, 22.635], [2.99, 6.654, 13.772], [4.092, 5.349, 14.922], [1.778, 4.396, 17.824], [8.751, 8.789, 16.352], [1.585, 6.201, 18.652], [9.141, 10.078, 18.016], [2.758, 6.053, 22.629], [0.968, 6.935, 14.444], [10.45, 2.551, 22.578], [6.458, 2.486, 19.027], [8.01, 6.047, 22.63], [2.751, 9.552, 22.633], [10.403, 7.804, 20.622], [9.154, 7.8, 22.208], [5.386, 4.382, 16.209], [6.567, 9.548, 21.108], [9.096, 2.105, 18.45], [9.155, 0.797, 22.21], [0.998, 0.777, 16.497], [7.681, 4.295, 20.819], [0.257, 5.2, 13.811], [7.79, 4.523, 17.973], [3.902, 0.799, 22.208], [5.154, 0.798, 20.624], [7.683, 0.796, 20.822], [6.858, 3.454, 14.91], [5.154, 7.797, 20.621], [3.902, 7.801, 22.205], [3.904, 4.3, 22.21], [5.717, 7.918, 18.401], [2.462, 8.252, 15.58], [7.583, 5.341, 14.816], [1.318, 6.053, 21.102], [1.893, 7.962, 17.584], [10.388, 4.026, 17.24], [6.568, 6.047, 21.107], [7.682, 7.799, 20.82], [5.154, 4.298, 20.625], [10.405, 0.799, 20.622], [0.055, 7.694, 16.298], [10.45, 6.052, 22.575], [4.059, 8.471, 14.259], [6.016, 6.065, 19.022], [2.448, 5.161, 16.067], [2.432, 7.804, 20.814], [2.433, 0.802, 20.817], [7.316, 0.029, 16.322], [6.567, 2.545, 21.108], [9.907, 3.553, 13.026], [1.315, 9.553, 21.103], [8.079, 2.727, 16.267], [0.263, 0.769, 18.354], [10.446, 9.553, 22.578], [1.318, 2.552, 21.105], [2.756, 2.552, 22.634], [1.383, 9.558, 18.787], [3.713, 3.807, 18.22], [3.85, 7.93, 17.82], [3.914, 10.371, 13.436], [5.192, 9.548, 22.576], [9.155, 4.297, 22.206], [5.198, 2.548, 22.582], [5.2, 6.052, 22.581], [8.003, 9.548, 22.641], [2.432, 4.301, 20.819], [0.258, 8.051, 13.06], [5.763, 4.245, 18.286], [10.404, 4.298, 20.62], [7.397, 0.792, 18.234], [7.192, 6.729, 12.657], [9.652, 10.306, 14.988], [6.022, 0.188, 12.407], [3.711, 1.58, 18.71], [8.268, 0.569, 13.544], [1.428, 0.089, 13.818], [5.197, 6.219, 11.132], [9.957, 9.206, 11.658]]}, "structure_after_r2SCAN": {"cell_angstrom": [10.5, 10.5, 28.0], "elements": "Si Si O O O O Si Si O Si Si Si O O Si O O O O O Si Si Si O Si Si O O Si Si O Si O O O O O Si Si O O O O O O O O O O O Si O Si O O O Si O O O Si O O O O O O O O Si Si O O O O O Hf Hf Hf O O O Hf O O O O O Hf O Hf O Hf O O O O Hf O O Hf O Hf Hf Hf O O Hf Hf O Hf O O O O O Hf O O O O O Hf Hf Hf O Hf O Hf O O O O O O Hf O O O O O Hf O Hf O O Hg Hg Hg O O Hg", "tags": "11101110100010000010101010011111000100001110011001001010010111100110010111211111121212222121212112221222111211222212111221212112221111222222112111111111", "positions_angstrom": [[0.837, 0.879, 14.846], [8.328, 0.864, 9.383], [2.024, 5.817, 9.779], [2.651, 1.291, 7.355], [5.719, 8.659, 12.297], [6.875, 9.874, 18.776], [2.837, 0.21, 12.549], [8.625, 1.405, 6.246], [3.77, 4.339, 11.159], [2.862, 2.906, 7.286], [1.826, 6.92, 8.639], [10.411, 3.842, 6.196], [5.228, 4.447, 13.32], [6.499, 3.457, 7.519], [7.624, 4.631, 7.563], [4.256, 3.054, 6.364], [7.015, 5.874, 6.739], [8.949, 10.359, 5.823], [5.806, 1.318, 17.006], [7.37, 8.236, 5.698], [6.179, 0.458, 15.714], [3.783, 0.12, 7.393], [2.624, 4.347, 10.05], [3.461, 9.398, 6.362], [6.487, 7.434, 11.543], [7.291, 8.768, 8.904], [8.755, 1.414, 7.889], [5.794, 6.985, 14.665], [7.439, 6.837, 14.2], [7.916, 3.89, 10.405], [0.364, 2.333, 14.333], [9.28, 3.601, 17.254], [2.096, 7.242, 5.492], [6.136, 8.044, 8.014], [7.091, 1.838, 5.76], [6.229, 1.531, 14.44], [9.135, 4.276, 7.109], [0.604, 6.722, 5.98], [6.324, 7.329, 6.55], [3.176, 3.6, 8.744], [8.306, 8.134, 14.524], [7.676, 7.885, 17.086], [7.969, 2.27, 10.106], [7.843, 4.937, 9.127], [9.776, 2.42, 5.614], [7.369, 7.97, 10.3], [1.581, 8.426, 9.299], [1.421, 3.504, 6.779], [3.222, 7.095, 7.815], [9.179, 4.374, 11.26], [3.409, 7.758, 6.337], [8.639, 8.682, 7.945], [5.219, 4.782, 11.705], [4.869, 7.239, 5.828], [2.702, 9.564, 11.371], [10.0, 7.893, 5.715], [8.78, 8.806, 6.296], [1.501, 0.653, 9.761], [7.026, 10.352, 9.152], [6.45, 3.958, 11.116], [1.384, 1.828, 10.905], [8.293, 2.964, 13.242], [1.39, 3.417, 10.52], [5.224, 0.85, 7.168], [3.758, 9.966, 8.854], [10.579, 1.822, 11.804], [2.767, 1.63, 11.785], [0.204, 5.249, 5.359], [0.657, 6.54, 7.597], [2.399, 9.764, 9.779], [5.748, 2.313, 6.647], [9.286, 10.417, 10.272], [5.402, 9.588, 15.522], [1.864, 2.576, 18.67], [8.484, 2.728, 22.391], [3.335, 6.747, 13.666], [4.382, 5.436, 14.862], [2.106, 4.514, 17.716], [9.141, 8.816, 16.254], [1.957, 6.319, 18.54], [9.55, 10.232, 17.784], [3.234, 6.232, 22.385], [1.309, 6.935, 14.366], [10.926, 2.731, 22.334], [6.882, 2.641, 18.799], [8.486, 6.226, 22.386], [3.227, 9.732, 22.388], [10.879, 7.983, 20.377], [9.63, 7.98, 21.964], [5.723, 4.426, 16.023], [7.043, 9.728, 20.864], [9.509, 2.269, 18.236], [9.631, 0.977, 21.966], [1.436, 0.922, 16.329], [8.157, 4.474, 20.574], [0.623, 5.212, 13.61], [8.123, 4.635, 17.604], [4.378, 0.979, 21.964], [5.63, 0.978, 20.379], [8.159, 0.975, 20.578], [7.174, 3.583, 14.844], [5.63, 7.977, 20.377], [4.378, 7.98, 21.961], [4.38, 4.48, 21.966], [6.069, 8.078, 18.217], [2.744, 8.388, 15.447], [7.955, 5.379, 14.656], [1.794, 6.232, 20.858], [2.24, 8.057, 17.48], [10.754, 4.174, 16.975], [7.044, 6.226, 20.863], [8.158, 7.979, 20.576], [5.63, 4.478, 20.381], [10.881, 0.979, 20.378], [0.424, 7.711, 16.197], [10.926, 6.232, 22.331], [4.321, 8.532, 14.256], [6.443, 6.233, 18.783], [2.692, 5.351, 15.923], [2.908, 7.983, 20.57], [2.909, 0.982, 20.572], [7.716, 0.055, 16.078], [7.043, 2.725, 20.864], [10.218, 3.652, 12.811], [1.791, 9.732, 20.859], [8.476, 2.726, 16.041], [0.67, 0.919, 18.194], [10.922, 9.732, 22.333], [1.794, 2.731, 20.861], [3.232, 2.732, 22.39], [1.81, 9.715, 18.581], [4.089, 3.951, 17.969], [4.211, 7.948, 17.599], [4.173, 10.361, 13.335], [5.668, 9.728, 22.331], [9.631, 4.476, 21.961], [5.674, 2.728, 22.338], [5.676, 6.232, 22.337], [8.479, 9.728, 22.396], [2.908, 4.481, 20.574], [0.544, 8.055, 13.009], [6.145, 4.404, 18.146], [10.88, 4.477, 20.376], [7.82, 0.972, 17.971], [7.488, 6.725, 12.569], [10.054, 10.31, 14.868], [6.37, 0.152, 12.682], [4.245, 1.798, 18.61], [8.826, 0.989, 13.676], [1.729, 0.157, 13.692], [5.348, 6.336, 11.217], [10.099, 9.199, 11.688]]}, "run_times": ["melt and quench of 2 cells with the learned potential PET-MAD, 64 runs (152 atoms): 1,968 to 5,319 s each on 4 vCPUs (AMD EPYC, Intel Xeon).", "r²SCAN relaxation, 122 runs (152 atoms): 125 to 1,780 s each on 16 vCPUs (AMD EPYC, Intel Xeon).", "HSE06 single point, 4 runs (152 atoms): 335 to 426 s each on 16 vCPUs (AMD EPYC)."]}